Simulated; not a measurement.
{"formula": "NiRhO2", "space_group": "R-3m", "property": "plasma frequency and Fermi velocity", "method": {"name": "r²SCAN+U (U = 2.4 eV on Ni)", "program": "The DFT code and BoltzTraP2 26.3.1", "known_error": "In our tests on 28 metals, its plasma frequencies missed the measured ones by 13% in the median and were mostly too high, most of all in the magnets Fe and FeSn, at 1.7 and 2.6 times the measured."}, "notes": ["BoltzTraP2 interpolated the bands from 9614 irreducible k-points. The sums over the Fermi surface are at 300 K, without spin–orbit coupling. The plasma frequency is Drude's, unscreened. All electrons are taken to have one mean free path λ, which isn't calculated. Correlations that make electrons heavier are left out.", "These figures depend on the U, and this method can leave a real Mott insulator metallic.", "These are the figures of the magnetic order that is given, and can change much with that order.", "The remaining notes are on the crystal's structure and ground state.", "r²SCAN+U can choose the wrong magnetic order, or give one to a crystal that really has none."], "caution": "The crystal's structure or ground state is in some doubt; see the notes after the results.", "values": {"plasma_frequency_eV": 5.37, "rms_fermi_velocity_1e5_m_per_s": 5.61, "resistivity_times_mean_free_path_1e-16_ohm_m2": 10.9, "lowest_plasma_frequency_eV": 2.82, "highest_plasma_frequency_eV": 6.26, "resistivity_times_mean_free_path_along_best_axis_1e-16_ohm_m2": 8.74, "resistivity_times_mean_free_path_along_worst_axis_1e-16_ohm_m2": 21.7, "spin_polarisation_of_current_percent": 34}, "structure": {"cell": {"a": 2.883, "c": 17.864}, "sites": [["Ni", "3a", 0, 0, 0], ["Rh", "3b", 0, 0, 0.5], ["O", "6c", 0, 0, 0.3935]], "relaxed_in": "r²SCAN+U (U = 2.4 eV on Ni)", "starting_structure": "a calculated one from the Alexandria database"}, "ground_state": {"method": "r²SCAN+U", "program": "dft", "energy_above_hull_meV_per_atom": 135, "magnetic_order": "ferrimagnetic"}, "notes_on_the_results": {"notes": ["The plasma frequency is 6.26 eV in the ab plane and 2.82 along c, with a root mean square of 5.37.", "The resistivity times λ is 8.74 × 10⁻¹⁶ Ω m² in the ab plane and 21.7 along c, with a harmonic mean of 10.9.", "The mean plasma frequency is 4.39 eV for the majority spin and 3.09 eV for the minority spin, which add in squares. In these sums the two spins have 0.34 and 0.04 states per eV and atom, with root-mean-square velocities of 4.83 and 10.4 × 10⁵ m/s. With one relaxation time, the current's spin polarisation is 34%, in favour of the majority spin.", "The remaining notes are on the crystal's structure and ground state.", "The crystal comes out as a metal with its U, which suits insulators: a U favours moments, and an order of charges or orbitals that would open a gap can be missed.", "The ground state leaves out spin–orbit coupling, which is strong on Rh, and can change or remove the moments, and with them the order and any gap."]}, "run_times": {"this_property": ["r²SCAN+U single point with band energies, 20 runs (4 atoms, 6,125 k-points, spin-polarised): from 11 s (bands at 213 k-points) to 20 s (bands at 1,202 k-points) on 16 vCPUs (AMD EPYC), summing to 5.3 min.", "BoltzTraP2, band interpolation and Boltzmann transport, 3 runs (4 atoms, 6 bands): from 14 s (213 irreducible k-points) to 25 s (1,513 irreducible k-points) on 4 vCPUs (AMD EPYC), summing to 53 s.", "BoltzTraP2, band interpolation and Boltzmann transport, 2 runs (4 atoms, 6 bands): 58 s (4,070 irreducible k-points) and 8.5 min (9,614 irreducible k-points) on 32 vCPUs (AMD EPYC).", "Together these used 6.5 vCPU-hours."]}}